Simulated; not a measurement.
{"formula": "Tl2BiSbSe4", "space_group": "Imma", "property": "optical response and colour of a metal", "method": {"name": "r²SCAN+rVV10", "program": "dft", "known_error": "In our tests on 21 metals, its reflectance near 633 nm missed the measured one by 4 percentage points in the median, but by 19 to 28 in copper, TiN and AuAl₂, and in an earlier test by 38 in VN."}, "notes": ["The spectrum is that of independent particles, without local fields or spin–orbit coupling. The free electrons' damping isn't calculated, but taken as 0.1 eV. The transitions between bands are smeared by 0.1 eV, and their lifetimes, which would smooth peaks and dips, are left out.", "A reflectance is a flat surface's at normal incidence, and the colour is that of its mirror reflection in daylight. They and ε are means over polarisations. The film is free-standing and has that mean ε, and the sunlight is AM1.5G. The sphere is far smaller than the wavelength, and a value for a range is a mean over photon energy."], "caution": "Some of these results are doubtful; see the notes after them.", "values": {"unscreened_plasma_energy_of_free_electrons_eV": null, "polarisation_of_plasmon_and_onset": "none, as they are those of the mean ε", "lowest_plasmon_eV": null, "interband_onset_eV": null, "reflectance_percent": {"450 nm": 64, "550 nm": 58, "633 nm": 54, "650 nm": 53}, "permittivity_at_633_nm": {"ε1": 29, "ε2": 23}, "interband_ε2": {"0.5 eV": 2.6, "0.75 eV": 4.0, "1 eV": 5.9, "1.25 eV": 10, "1.5 eV": 14, "2 eV": 25, "3 eV": 27, "5 eV": 3.7}, "colour_CIELAB": {"L*": 81, "a*": -2, "b*": -5, "C*": 6}, "sunlight_absorbed_by_an_opaque_piece_percent": 47, "daylight_through_a_10_nm_film_percent": 11, "width_of_hyperbolic_range_eV": 0.0, "absorption_of_a_small_sphere_in_water_um2_per_um3": {"400 to 700 nm": 6.3, "700 to 1350 nm": 1.5}, "mean_interband_ε2_from_800_to_2500_nm": 7.5}, "structure": {"cell": {"a": 8.604, "b": 8.688, "c": 12.228}, "sites": [["Tl", "4a", 0, 0, 0], ["Tl", "4c", 0.25, 0.25, 0.25], ["Bi", "4b", 0, 0, 0.5], ["Sb", "4d", 0.25, 0.25, 0.75], ["Se", "8h", 0, 0.0227, 0.742], ["Se", "8i", 0.2337, 0.25, 0.5116]], "relaxed_in": "r²SCAN+rVV10", "starting_structure": "a calculated one from the Alexandria database"}, "ground_state": {"method": "r²SCAN+rVV10", "program": "dft", "energy_above_hull_meV_per_atom": 18, "magnetic_order": "none"}, "notes_on_the_results": {"notes": ["In this method it is a semimetal, whose few free carriers depend on how the Fermi level is smeared. Their plasma energy comes out about 0.3 eV (0.2 along a, 0.3 along b and 0.2 along c), which is too rough to count as a value, and the plasmon gets none either.", "Up to 8 eV, the mean ε₂ of the transitions between bands has a local peak of 40 at 2.5 eV. It is already over 1 at 0.3 eV, the lowest energy that is looked at, so no onset is given.", "The absorption of a small sphere of it in water has no strong, clear peak between 0.5 and 5 eV, but rises to 144 μm² per μm³ by 5 eV. The sphere's plasmon needs ε₁ near −3.5 and a small ε₂.", "The remaining notes are on the crystal's structure and ground state.", "The ground state's bands, in r²SCAN+rVV10, touch or overlap only slightly, and that functional can close a real gap."]}, "run_times": {"this_property": ["r²SCAN+rVV10 single point with independent-particle optics (16 atoms, 5×5×5 k-mesh, 244 bands, k·p interpolation between the k-points): 69 s on 16 vCPUs (Intel Xeon)."]}}